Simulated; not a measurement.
{"formula": "ScTiFe4", "space_group": "F-43m", "property": "surface energy and work function", "of": {"face": "(1 1 0)", "terminations": ["2 Fe, with ScTiFe2 at 1.23 Å beneath it as cut", "ScTiFe2, with 2 Fe at 1.23 Å beneath it as cut"]}, "method": {"name": "r²SCAN on a slab", "program": "dft", "known_error": "In our r²SCAN tests on four faces of Fe and Ni, work functions were 0.25 to 1.0 eV too low, and Fe's mean surface energy matched measurement; other magnets' are untested."}, "notes": ["The slab was started in the crystal's magnetic order, and no other was tried at the face.", "The surface stress is rough: in our test on one face of a metal, it went from 0.8 to 1.9 N/m with the mesh and the thickness.", "The moments are sizes, for each element's outermost atoms, however deep those lie. Each is within a sphere whose radius is about 0.4 of its atom's shortest bond, so a change in that bond at the face changes the value by that alone.", "The cut breaks 20.5 Sc–Fe (2.88 Å), 20.5 Ti–Fe (2.88 Å), 17.6 Fe–Fe (2.45 to 2.46 Å) and 5.9 Sc–Ti (3.01 Å) bonds per nm², for the two new faces together.", "The slab's two sides differ, so its energy and stress are their means, and any pair of numbers is in the order of the terminations.", "The slab is bare and stoichiometric. A learned potential (PET-OMat) chose its cut and starting positions, from which r²SCAN relaxed it, with its middle held. A reconstruction may have been missed, and no other thickness was tried.", "The remaining notes are on the crystal's structure and ground state.", "r²SCAN can give a metal moments that are too large, or that the real one lacks, and can choose the wrong order."], "structure": {"cell": {"a": 6.947}, "sites": [["Sc", "4a", 0, 0, 0], ["Ti", "4c", 0.25, 0.25, 0.25], ["Fe", "16e", 0.6251, 0.6251, 0.6251]], "relaxed_in": "r²SCAN", "starting_structure": "a calculated one from the Alexandria database", "slab": {"atoms": 30, "thickness_A": 12.3, "surface_cell": {"a": 4.91, "b": 6.95, "gamma": 90.0}}}, "values": {"mean_surface_energy_J_per_m2": 2.43, "work_function_eV": [3.83, 3.64], "mean_tensile_surface_stress_averaged_over_directions_N_per_m": 1.2, "outer_atoms_move_out_from_slab_middle_A": [{"Fe": -0.09}, {"Sc": 0.04, "Ti": -0.23, "Fe": -0.09}], "moment_within_spheres_of_topmost_atoms_μB": [{"Fe": 2.96, "Sc": 0.51, "Ti": 1.38}, {"Fe": 2.83, "Sc": 0.58, "Ti": 1.44}], "their_moment_within_spheres_in_the_crystal_μB": [{"Fe": 2.55, "Sc": 0.58, "Ti": 1.4}, {"Fe": 2.55, "Sc": 0.58, "Ti": 1.4}]}, "ground_state": {"method": "r²SCAN", "program": "dft", "energy_above_hull_meV_per_atom": 0, "magnetic_order": "ferrimagnetic"}, "notes_on_the_results": {"notes": ["Another cut of this face gives 2.44 J/m², as the mean of its two sides.", "Another cut of this face gives 2.42 J/m²."]}, "run_times": {"this_property": ["The learned potential PET-OMat, first guess at the structure, which DFT may not use (6 atoms): 12 s on 4 vCPUs (AMD EPYC).", "The learned potential PET-OMat, screening and relaxations of candidate slabs, 4 runs (at most 96 atoms): from 31 s (1 face) to 1.9 min (7 faces) on 16 vCPUs, summing to 3.7 min.", "r²SCAN relaxation in a fixed cell, 8 runs (spin-polarised, cell with vacuum): from 32 s (18 atoms, 64 k-points, 5 steps) to 8.7 min (60 atoms, 24 k-points, 5 steps) on 16 vCPUs, summing to 30 min.", "r²SCAN single point, 13 runs (spin-polarised): from 19 s (18 atoms, 121 k-points, cell with vacuum) to 7.5 min (36 atoms, 64 k-points, cell with vacuum) on 16 vCPUs, summing to 44 min.", "r²SCAN single point, 2 runs (6 atoms, spin-polarised): 3.3 min (2,057 k-points) and 3.5 min (2,299 k-points) on 4 vCPUs (Intel Xeon).", "Together these used 21 vCPU-hours.", "These runs were for 8 cuts of its faces together."]}}